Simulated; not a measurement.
{"formula": "La2Zr2O7", "space_group": "Fd-3m", "property": "point defect", "of": {"defect": "Ce on La's site"}, "method": {"name": "HSE06 supercell at one k-point, with the atoms held where r²SCAN left them after a search in PBEsol, and corrected for its size", "program": "VASP 6.6.1, with our DFT code for the band gap and the permittivities, and pydefect 0.10.1 for the correction", "known_error": "Levels of a 4f shell weren't checked against measurement, but in r²SCAN Eu's lay 1.1 and 2.9 eV nearer the valence band, in two crystals, than an empirical model of spectra puts them."}, "notes": ["Where Ce has a partly filled d or f shell, its levels are less sure, since its structures and spins are r²SCAN's, and a hybrid too can misplace such a shell. Spin–orbit coupling is left out, though it is strong in the f shell of Ce.", "Each charge's spin was chosen in PBEsol, at a k-point that splits degenerate levels, so a higher one may be the true one. Only the nearest neighbours are listed, so longer bonds may be left out.", "The remaining notes are on the crystal's structure and ground state.", "The gap in r²SCAN is typically 20 to 30% too narrow, by our tests."], "caution": "The crystal's structure or ground state is in some doubt; see the notes after the results.", "structure": {"origin_choice": 2, "cell": {"a": 10.814}, "sites": [["La", "16c", 0, 0, 0], ["Zr", "16d", 0.5, 0.5, 0.5], ["O", "8a", 0.125, 0.125, 0.125], ["O", "48f", 0.4184, 0.125, 0.125]], "relaxed_in": "r²SCAN", "starting_structure": "a measured one from the Crystallography Open Database"}, "values": {"host_band_gap_eV": 5.6, "stable_charges": [1, 0, -2, -3], "transition_levels": [{"charges": "+1/0", "above_valence_band_eV": 2.31, "below_conduction_band_eV": 3.29}, {"charges": "0/-2", "above_valence_band_eV": 4.7, "below_conduction_band_eV": 0.9}, {"charges": "-2/-3", "above_valence_band_eV": 5.22, "below_conduction_band_eV": 0.39}]}, "ground_state": {"method": "r²SCAN", "program": "our DFT code", "energy_above_hull_meV_per_atom": 0, "magnetic_order": "none"}, "notes_on_the_results": {"notes": ["Charges from +1 to −3 were calculated, in a supercell of 88 atoms whose images lie 10.8 Å apart. There, at one mean-value k-point, away from Γ, VASP relaxed 18 defect structures with PBEsol, and then, with r²SCAN, the best at each charge that the defect held. A relaxation stops, often at its first step in the second functional, once it is predicted to gain under 4 meV more in the first or 8 meV in the second, and that gain is counted. One that runs out of steps may have up to 50 meV left. The size correction (after Kumagai and Oba) uses a static permittivity of 30.", "VASP then ran HSE06 on five of the defect's structures and on the perfect cell, with the atoms held. Those are the states that were stable in r²SCAN or might become so, and the hybrid hasn't tested any other charge. The valence-band top is the perfect cell's highest level, moved by r²SCAN's step from its k-point to the true top, and the gap of 5.6 eV is HSE06's by our DFT code.", "As the Fermi level rises through the gap, the defect's charge goes from +1 to 0, then −2, then −3. (+1/0) lies 2.31 eV above the valence-band top and 3.29 eV below the conduction-band bottom. (0/−2) lies 4.70 eV above the valence-band top and 0.90 eV below the conduction-band bottom. It takes more than one electron at once (negative U), and there the charge −1 lies 0.25 eV higher. (−2/−3) lies 5.22 eV above the valence-band top and 0.39 eV below the conduction-band bottom.", "Counting from the valence-band top, the study from r²SCAN's energies, in the same gap, has (+1/0) at 2.82 eV; (0/−2) at 4.64 eV; (−2/−3) at 4.95 eV.", "At a charge of +1, it has 8 O at 2.17 to 2.58 Å, where La had 8 O at 2.34 to 2.64 Å. At a charge of 0, with one unpaired electron and 98% of the atoms' spin on one Ce, it has 8 O at 2.30 to 2.64 Å, where La had 8 O at 2.34 to 2.64 Å. At a charge of −2, with one unpaired electron and 98% of the atoms' spin on one Ce, it has 8 O at 2.33 to 2.68 Å, where La had 8 O at 2.34 to 2.64 Å. At a charge of −3, with two unpaired electrons and 63% of the atoms' spin on one Ce, it has 8 O at 2.31 to 2.66 Å, where La had 8 O at 2.34 to 2.64 Å.", "In the study in r²SCAN, the last electron at a charge of −2 and −3 is bound hardly more deeply, if at all, than one that traps itself in the perfect crystal, which gains perhaps 0.85 eV with its self-interaction avoided. So it may belong or pass to the host, and those charges may not be stable. HSE06 often makes so wide a gap too narrow, by a few tenths of an eV or, in the widest, by over 2 eV, so levels may lie further from one edge or both than is given, and one just inside the true gap may be missed.", "The remaining notes are on the crystal's structure and ground state.", "Learned potentials relaxed some other structures of this formula and put them higher, and DFT didn't calculate them, so one may still be lower."]}, "run_times": {"this_property": ["Our DFT code, r²SCAN single point (22 atoms, 3×3×3 k-mesh): 5 s on 4 vCPUs (AMD EPYC).", "Our DFT code, HSE06 single point (22 atoms, 16 k-points): 23 s on 16 vCPUs (AMD EPYC).", "Our DFT code, r²SCAN single point with band energies (22 atoms, 4×4×4 k-mesh, bands at 4 k-points): 12 s on 4 vCPUs (AMD EPYC).", "Our DFT code, r²SCAN DFPT Γ-point phonons, permittivity and Born charges with their ground state (22 atoms, 3×3×3 k-mesh, further k-points of its own for the field's response): 35 s on 16 vCPUs (AMD EPYC).", "pydefect, finite-size charge corrections, 24 runs: 2 to 4 s each on 4 vCPUs, summing to 67 s.", "Its runs, timed or not, include those on the perfect crystal, and the semilocal search for the defect's structures."]}}